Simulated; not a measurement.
{"formula": "CuHg2GaTe4", "space_group": "I-4", "property": "surface energy and work function", "of": {"face": "(1 0 2)", "terminations": ["half a plane of Te, with CuHg2GaTe3 at 2.01 Å beneath it as cut", "half a plane of Te, with CuHg2GaTe3 at 0.20 Å beneath it as cut"]}, "method": {"name": "r²SCAN+rVV10 on a slab", "program": "dft", "known_error": "In our r²SCAN tests, work functions were 0.2 eV too low on average and up to 0.7 (37 faces of 16 crystals), and five elements' mean surface energies within 21% of measurement; compounds' are untested."}, "notes": ["The surface stress is rough: in our test on one face of a metal, it went from 0.8 to 1.9 N/m with the mesh and the thickness.", "The cut leaves half of one plane on each side, and a face that ends in a whole plane can have very different values.", "The cut breaks 4.5 Hg–Te (2.82 to 2.84 Å), 2.3 Ga–Te (2.64 Å) and 1.4 Cu–Te (2.55 Å) bonds per nm², for the two new faces together.", "The slab's two sides differ, so its energy and stress are their means, and any pair of numbers is in the order of the terminations.", "The slab is bare and stoichiometric. A learned potential (PET-OMat) chose its cut and starting positions, from which r²SCAN+rVV10 relaxed it, with its middle held. A reconstruction may have been missed, and no other thickness was tried.", "The values leave out spin–orbit coupling.", "The remaining notes are on the crystal's structure and ground state.", "r²SCAN+rVV10 puts Cu's and Ag's filled d levels too high, so such a compound's gap is typically 0.6 to 1.1 eV too narrow, and can close."], "caution": "Some of these results are doubtful; see the notes after them.", "values": {"mean_surface_energy_J_per_m2": 0.44, "work_function_eV": null, "mean_tensile_surface_stress_averaged_over_directions_N_per_m": 0.3, "outer_atoms_move_out_from_slab_middle_A": [{"Te": -0.76}, {"Te": 0.08}]}, "structure": {"cell": {"a": 6.289, "c": 12.348}, "sites": [["Cu", "2a", 0, 0, 0], ["Hg", "2b", 0, 0, 0.5], ["Hg", "2c", 0, 0.5, 0.25], ["Ga", "2d", 0, 0.5, 0.75], ["Te", "8g", 0.2179, 0.2454, 0.8784]], "relaxed_in": "r²SCAN+rVV10", "starting_structure": "a calculated one from the Alexandria database", "slab": {"atoms": 80, "thickness_A": 11.0, "surface_cell": {"a": 6.29, "b": 35.25, "gamma": 90.0}}}, "ground_state": {"method": "r²SCAN+rVV10", "program": "dft", "energy_above_hull_meV_per_atom": 0, "magnetic_order": "none"}, "notes_on_the_results": {"notes": ["The crystal has next to no gap, but the slab has one of 0.43 eV, and its Fermi level is taken at the middle of that. So its levels are unreliable, and aren't given as values.", "Relaxing forms new Hg–Ga bonds of 2.57 Å.", "It moves Te atoms by up to 2.2 Å, so the values are of a face that has rearranged, and may no longer end as it was cut.", "Another cut of this face gives 0.38 J/m², as the mean of its two sides."]}, "run_times": {"this_property": ["The learned potential PET-OMat, first guess at the structure, which DFT may not use (8 atoms): 12 s on 4 vCPUs (AMD EPYC).", "The learned potential PET-OMat, screening and relaxations of candidate slabs, 3 runs (at most 112 atoms): from 57 s (1 face) to 7.5 min (14 faces) on 16 vCPUs (AMD EPYC), summing to 10 min.", "r²SCAN+rVV10 relaxation in a fixed cell, 5 runs (cell with vacuum): from 91 s (24 atoms, 36 k-points, 6 steps) to 9.1 min (80 atoms, 12 k-points, 7 steps) on 16 vCPUs (AMD EPYC), summing to 19 min.", "r²SCAN+rVV10 single point, 10 runs: from 40 s (8 atoms, 960 k-points) to 5.7 min (80 atoms, 18 k-points, cell with vacuum) on 16 vCPUs, summing to 25 min.", "r²SCAN+rVV10 single point with band energies, 4 runs (cell with vacuum): from 1.9 min (24 atoms, 64 k-points, bands at 20 k-points) to 8.8 min (80 atoms, 18 k-points, bands at 11 k-points) on 16 vCPUs, summing to 23 min.", "Together these used 21 vCPU-hours.", "These runs were for 5 cuts of its faces together."]}}